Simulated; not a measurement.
{"formula": "ZnGa", "space_group": "C2/m", "property": "Bader charges", "method": {"name": "r²SCAN, with Bader's analysis of the density", "program": "our DFT code", "known_error": "In our tests on over 100 crystals, our DFT code's and VASP's mean charges of an element differed by 0.01 e in the median, and by about 0.3 e at most, in perchlorates, where our DFT code's match a calculation with all the electrons."}, "notes": ["A Bader charge is not an oxidation state: in a salt it's usually smaller, and in an alloy it also counts how the atoms share the space.", "Our own script averages the atoms' charges, and gives any maximum of the density on a bond between two like atoms of a non-metal or metalloid to those atoms.", "Electrons between the atoms, as in an electride, count as an atom's unless the density has a maximum there."], "caution": "The crystal's structure or ground state is in some doubt; see the notes after the results.", "values": {"mean_charges_e": {"Zn": 0.05, "Ga": -0.05}, "mean_basin_volumes_Å3": {"Zn": 15.2, "Ga": 17.5}}, "structure": {"cell": {"a": 10.136, "b": 2.838, "c": 9.093, "beta": 92.7}, "sites": [["Zn", "4i", 0.1062, 0, 0.1279], ["Zn", "4i", 0.2747, 0, 0.3813], ["Ga", "4i", 0.369, 0, 0.1195], ["Ga", "4i", 0.4558, 0, 0.632]], "relaxed_in": "r²SCAN", "starting_structure": "a calculated one from the Alexandria database"}, "ground_state": {"method": "r²SCAN", "program": "our DFT code", "energy_above_hull_meV_per_atom": 67, "magnetic_order": "none"}, "notes_on_the_results": {"notes": ["The remaining notes are on the crystal's structure and ground state.", "The crystal's relaxation moved far from the starting structure.", "The crystal's relaxation began in space group P-1 with 8 atoms in the primitive cell, and ended within 0.03 Å of the higher symmetry of space group C2/m.", "Another structure of this formula, one from Alexandria in space group Cmcm, lies 16 meV per atom below the crystal."]}, "run_times": {"this_property": ["Our DFT code, r²SCAN single point with Bader charges (8 atoms, 800 k-points): 9 s on 16 vCPUs (AMD EPYC)."]}}